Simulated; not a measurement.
{"formula": "Zr3Ag4Zn2", "space_group": "Cccm", "property": "Bader charges", "method": {"name": "r²SCAN, with Bader's analysis of the density", "program": "our DFT code", "known_error": "In our tests on over 100 crystals, our DFT code's and VASP's mean charges of an element differed by 0.01 e in the median, and by about 0.3 e at most, in perchlorates, where our DFT code's match a calculation with all the electrons."}, "notes": ["Sites are numbered by element in the order of the structure's list, and are given only where an element's atoms differ by 0.05 e or more.", "A Bader charge is not an oxidation state: in a salt it's usually smaller, and in an alloy it also counts how the atoms share the space.", "Our own script averages the atoms' charges, and gives any maximum of the density on a bond between two like atoms of a non-metal or metalloid to those atoms.", "Electrons between the atoms, as in an electride, count as an atom's unless the density has a maximum there."], "values": {"mean_charges_e": {"Zr": 1.17, "Ag": -0.72, "Zn": -0.31}, "charges_of_unlike_sites_e": {"Ag1": -0.76, "Ag2": -0.69}, "mean_basin_volumes_Å3": {"Zr": 15.9, "Ag": 20.2, "Zn": 16.4}}, "structure": {"cell": {"a": 8.111, "b": 14.082, "c": 5.641}, "sites": [["Zr", "4a", 0, 0, 0.25], ["Zr", "8h", 0, 0.3344, 0.25], ["Ag", "8l", 0.1591, 0.1668, 0], ["Ag", "8l", 0.1707, 0.5039, 0], ["Zn", "8l", 0.17, 0.8294, 0]], "relaxed_in": "r²SCAN", "starting_structure": "a calculated one from the Alexandria database"}, "ground_state": {"method": "r²SCAN", "program": "our DFT code", "energy_above_hull_meV_per_atom": 24, "magnetic_order": "none"}, "run_times": {"this_property": ["Our DFT code, r²SCAN single point with Bader charges (18 atoms, 280 k-points): 62 s on 16 vCPUs (Intel Xeon)."]}}